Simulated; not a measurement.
{"formula": "CsZn2HP2O8", "space_group": "Cmce", "property": "Seebeck coefficient against doping and temperature", "of": {"carriers": "electrons"}, "method": {"name": "Boltzmann equation at a constant relaxation time, on HSE06's bands with spin–orbit coupling, as our own script fitted them to its levels and r²SCAN's", "program": "The DFT code and BoltzTraP2 26.3.1", "known_error": "In our only tests with gaps over 1 eV in r²SCAN, on three oxides and TiCoSb, whose gaps reach 2.2 eV, it fell short of all 14 measured coefficients, typically by a third."}, "notes": ["BoltzTraP2 interpolated the bands from 87 k-points that symmetry leaves distinct, and misses further points near the edges by about 3 meV.", "Each mass is that of one parabolic band with as many electrons and the same conductivity or Seebeck coefficient.", "The values without an axis are for grains of all orientations side by side.", "While one sign of carrier conducts, the coefficient depends on how the relaxation time changes with energy, and not on its length. The second set of values has scattering in proportion to the density of states, which in doped crystals missed measurements by more, nearly always falling short, and sometimes had the wrong sign.", "The highest power factor is sought among the dopings of 10¹⁷ to 10²¹ per cm³ that give the coefficient the carriers' own sign, and leave the Fermi level within 0.5 eV of the gap.", "Doping only moves the Fermi level in the static crystal's bands, which is crude at 10²¹ per cm³. Phonon drag and polarons are left out, and whether the crystal can be so doped or so heated isn't calculated.", "The remaining notes are on the crystal's structure and ground state.", "The gap in r²SCAN is typically 20 to 30% too narrow, by our tests."], "caution": "Some of these results are doubtful; see the notes after them.", "structure": {"cell": {"a": 6.572, "b": 15.94, "c": 7.806}, "sites": [["Cs", "4a", 0, 0, 0], ["Zn", "8e", 0.25, 0.2325, 0.25], ["H", "4b", 0.5, 0, 0], ["P", "8f", 0, 0.1426, 0.5416], ["O", "8f", 0, 0.0522, 0.611], ["O", "8f", 0, 0.203, 0.7016], ["O", "16g", 0.1946, 0.1585, 0.4397]], "relaxed_in": "r²SCAN", "starting_structure": "a calculated one from the Materials Project"}, "values": {"net_doping_per_cm3": [1e+18, 1e+19, 1e+20, 1e+21], "seebeck_coefficient_microvolt_per_K": {"300 K": [-405, -214, -69, null], "600 K": [-495, -300, -125, null], "900 K": [-549, -352, -167, null]}, "seebeck_coefficient_with_scattering_by_density_of_states_microvolt_per_K": {"300 K": [-356, -171, -44, null], "600 K": [-446, -252, -87, null], "900 K": [-497, -301, -122, null]}, "seebeck_coefficient_by_axis_microvolt_per_K": {"a": {"300 K": [-406, -215, -70, null], "600 K": [-497, -301, -128, null], "900 K": [-552, -355, -172, null]}, "b": {"300 K": [-404, -213, -67, null], "600 K": [-492, -297, -121, null], "900 K": [-542, -345, -159, null]}, "c": {"300 K": [-405, -214, -70, null], "600 K": [-496, -301, -126, null], "900 K": [-550, -354, -170, null]}}, "conductivity_over_relaxation_time_1e18_per_ohm_m_s": {"300 K": [0.055, 0.55, 5.3, null], "600 K": [0.053, 0.53, 5.1, null], "900 K": [0.052, 0.52, 5.0, null]}, "conductivity_over_relaxation_time_by_axis_1e18_per_ohm_m_s": {"a": {"300 K": [0.058, 0.58, 5.6, null], "600 K": [0.057, 0.57, 5.5, null], "900 K": [0.056, 0.55, 5.4, null]}, "b": {"300 K": [0.05, 0.49, 4.6, null], "600 K": [0.047, 0.47, 4.5, null], "900 K": [0.045, 0.45, 4.2, null]}, "c": {"300 K": [0.058, 0.57, 5.5, null], "600 K": [0.056, 0.56, 5.4, null], "900 K": [0.055, 0.54, 5.3, null]}}, "fermi_level_above_the_conduction_band_bottom_eV": {"300 K": [-0.06, 0.01, 0.15, null], "600 K": [-0.17, -0.04, 0.13, null], "900 K": [-0.3, -0.12, 0.11, null]}, "conductivity_mass_in_electron_masses": {"300 K": [0.51, 0.51, 0.54, null], "600 K": [0.53, 0.53, 0.55, null], "900 K": [0.55, 0.55, 0.56, null]}, "seebeck_mass_in_electron_masses": {"300 K": [0.5, 0.5, 0.51, null], "600 K": [0.51, 0.51, 0.51, null], "900 K": [0.51, 0.51, 0.52, null]}, "highest_power_factor_over_relaxation_time_1e10_W_per_m_K2_s": {"300 K": 2.9, "600 K": 8.1, "900 K": 14}, "doping_at_that_power_factor_per_cm3": {"300 K": 3e+19, "600 K": 9e+19, "900 K": 2e+20}, "seebeck_coefficient_at_that_power_factor_microvolt_per_K": {"300 K": -131, "600 K": -135, "900 K": -138}, "gap_of_these_bands_eV": 6.03}, "ground_state": {"method": "r²SCAN", "program": "dft", "energy_above_hull_meV_per_atom": 0, "magnetic_order": "none"}, "notes_on_the_results": {"notes": ["The bands are r²SCAN's, corrected by a fit to HSE06's own levels at 38 k-points. Near the edges the fit misses a point that is left out of it by about 5 meV, on average.", "The bands have a gap of 6.03 eV, against a gap of 4.71 eV in r²SCAN with spin–orbit coupling.", "Within 0.3 eV of their bottom, the conduction bands have minima at Γ (one valley).", "A null Seebeck coefficient at one doping is where the Fermi level would lie over 0.5 eV beyond the gap, which wasn't calculated."]}, "run_times": {"this_property": ["r²SCAN+SOC single point with band energies, 5 runs (28 atoms, 24 k-points): from 14 s (bands at 4 k-points) to 73 s (bands at 62 k-points) on 16 vCPUs, summing to 2.8 min.", "Gaussian-process model of a hybrid's correction to the bands, 3 runs: 2 s each on 4 vCPUs (AMD EPYC), summing to 6 s.", "HSE06+SOC single point with band energies, 5 runs (28 atoms, 3×3×3 k-mesh, bands at 6 k-points, light settings): 3.0 to 3.6 min each on 16 vCPUs, summing to 16 min.", "BoltzTraP2, band interpolation and Boltzmann transport (28 atoms, 17 bands, 87 irreducible k-points): 5 s on 4 vCPUs (AMD EPYC).", "BoltzTraP2, band interpolation and search for valleys (28 atoms, 17 bands, 87 irreducible k-points): 2 s on 4 vCPUs (AMD EPYC).", "Together these used 5.1 vCPU-hours."]}}